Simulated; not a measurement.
{"formula": "C6H10CdN4O8S2", "space_group": "P2_1/c", "property": "one free layer's structure and bands, and the energy to peel it off the crystal", "method": {"name": "r²SCAN+rVV10, with HSE06 for the gap that is marked so", "program": "dft", "known_error": "In our tests its exfoliation energies lay within the wide scatter of measurements for three crystals and 35% under the one measurement for a fourth, the gaps of 11 monolayers were on average a fifth narrower than tunnelling spectra give on a substrate (which itself narrows them), and the ionisation energies of three dichalcogenides were within 0.15 eV of the usual values on a substrate, so that with the narrow gaps their affinities came out 0.4 to 0.6 eV too large, while wide-gap BN's ionisation energy was 1.5 eV too small. Those tests were all without HSE06."}, "notes": ["The layers touch through hydrogen atoms and may be held by hydrogen bonds, which hold none of the crystals in our tests.", "The layer's values leave out spin–orbit coupling.", "The shortest contact between the crystal's layers is O–H.", "The layer was relaxed with about 14 Å of vacuum between its images, keeping its symmetry, and wasn't tested for distortions or unstable vibrations. Its cell is converged to about 0.3% by its stress, with any steps made between relaxations in fixed cells.", "The space group and the ground state are the bulk crystal's, as are the sizes of the errors in the later notes, though their warnings about the method hold for the layer too.", "The remaining notes are on the crystal's structure and ground state.", "The gap in r²SCAN+rVV10 is typically 20 to 30% too narrow, by our tests."], "caution": "Some of these results are doubtful; see the notes after them.", "values": {"exfoliation_energy_meV_per_Å2": 22.3, "exfoliation_energy_meV_per_atom": 27, "layer_band_gap_eV": 4.97, "layer_gap_is_direct": true, "layer_valence_top_at": "Γ", "layer_conduction_bottom_at": "Γ", "layer_band_gap_hse06_eV": 5.99, "layer_ionisation_energy_eV": 6.73, "layer_electron_affinity_eV": 1.76, "layer_magnetic_order": "none", "layer_thickness_between_outermost_nuclei_Å": 8.31, "layer_strain_when_freed_percent": {"least": 0.4, "greatest": 1.1}, "layer_spacing_in_the_crystal_Å": 8.58, "shortest_contact_between_layers_Å": 2.12}, "structure": {"free_layer": {"layer_group_in_its_standard_setting": "p2_1/b11", "cell": {"a": 7.414, "b": 10.134, "gamma": 90.0}, "columns": ["element", "x", "y", "height_Å"], "atoms": [["Cd", 0.0, 0.5, 0.0], ["Cd", 0.5, 0.0, 0.0], ["C", 0.4901, 0.6931, -3.122], ["C", 0.9901, 0.8069, -3.122], ["C", 0.0529, 0.8854, -2.084], ["C", 0.5529, 0.6146, -2.084], ["C", 0.0628, 0.8019, -0.973], ["C", 0.5628, 0.6981, -0.973], ["C", 0.4372, 0.3019, 0.973], ["C", 0.9372, 0.1981, 0.973], ["C", 0.4471, 0.3854, 2.084], ["C", 0.9471, 0.1146, 2.084], ["C", 0.0099, 0.1931, 3.122], ["C", 0.5099, 0.3069, 3.122], ["O", 0.2664, 0.044, -3.279], ["O", 0.7664, 0.456, -3.279], ["O", 0.4878, 0.3631, -2.388], ["O", 0.9878, 0.1369, -2.388], ["O", 0.1249, 0.3949, -1.839], ["O", 0.6249, 0.1051, -1.839], ["O", 0.223, 0.0676, -0.862], ["O", 0.723, 0.4324, -0.862], ["O", 0.277, 0.5676, 0.862], ["O", 0.777, 0.9324, 0.862], ["O", 0.3751, 0.8949, 1.839], ["O", 0.8751, 0.6051, 1.839], ["O", 0.0122, 0.8631, 2.388], ["O", 0.5122, 0.6369, 2.388], ["O", 0.2336, 0.544, 3.279], ["O", 0.7336, 0.956, 3.279], ["N", 0.4668, 0.8143, -2.616], ["N", 0.9668, 0.6858, -2.616], ["N", 0.0095, 0.6814, -1.308], ["N", 0.5095, 0.8186, -1.308], ["N", 0.4905, 0.1814, 1.308], ["N", 0.9905, 0.3186, 1.308], ["N", 0.0332, 0.3142, 2.616], ["N", 0.5332, 0.1857, 2.616], ["H", 0.4641, 0.6708, -4.157], ["H", 0.9641, 0.8292, -4.157], ["H", 0.4152, 0.898, -3.052], ["H", 0.9152, 0.602, -3.052], ["H", 0.0683, 0.3137, -2.15], ["H", 0.5683, 0.1863, -2.15], ["H", 0.2533, 0.3867, -2.04], ["H", 0.7533, 0.1133, -2.04], ["H", 0.3936, 0.3232, -0.031], ["H", 0.8936, 0.1768, -0.031], ["H", 0.1064, 0.8232, 0.031], ["H", 0.6064, 0.6768, 0.031], ["H", 0.2467, 0.8867, 2.04], ["H", 0.7467, 0.6133, 2.04], ["H", 0.4317, 0.8137, 2.15], ["H", 0.9317, 0.6863, 2.15], ["H", 0.0848, 0.398, 3.052], ["H", 0.5848, 0.102, 3.052], ["H", 0.0359, 0.1708, 4.157], ["H", 0.5359, 0.3292, 4.157], ["S", 0.1386, 0.0458, -2.176], ["S", 0.6386, 0.4542, -2.176], ["S", 0.3614, 0.5458, 2.176], ["S", 0.8614, 0.9542, 2.176]], "relaxed_in": "r²SCAN+rVV10"}, "bulk_crystal": {"cell": {"a": 8.684, "b": 10.02, "c": 7.388, "beta": 99.04}, "sites": [["Cd", "2a", 0, 0, 0], ["C", "4e", 0.1189, 0.1943, 0.5798], ["C", "4e", 0.2526, 0.1151, 0.621], ["C", "4e", 0.3773, 0.2005, 0.613], ["O", "4e", 0.1042, 0.5733, 0.2475], ["O", "4e", 0.2142, 0.605, 0.6671], ["O", "4e", 0.2793, 0.6374, 0.0399], ["O", "4e", 0.3866, 0.5601, 0.3458], ["N", "4e", 0.1589, 0.1811, 0.0475], ["N", "4e", 0.3159, 0.1795, 0.0689], ["H", "4e", -0.0018, 0.1672, 0.5733], ["H", "4e", 0.2283, 0.6153, 0.8002], ["H", "4e", 0.244, 0.6894, 0.6165], ["H", "4e", 0.374, 0.0929, 0.0537], ["H", "4e", 0.5015, 0.1842, 0.6354], ["S", "4e", 0.2585, 0.5499, 0.1947]], "relaxed_in": "r²SCAN+rVV10", "starting_structure": "a measured one from the Crystallography Open Database"}}, "ground_state": {"method": "r²SCAN+rVV10", "program": "dft", "energy_above_hull_meV_per_atom": 211, "magnetic_order": "none"}, "notes_on_the_results": {"notes": ["The layer changes its shape when it's freed, with atoms moving by up to 0.6 Å.", "Where the edges lie is less sure than the gap, since other valleys may come close.", "In HSE06, by the DFT code, at the same positions and without spin–orbit coupling, the layer's gap is 5.99 eV, direct or nearly so. The crystal's gap in HSE06 is 5.97 eV."]}, "run_times": {"this_property": ["r²SCAN+rVV10 single point, 15 runs (62 atoms): from 11 s to 21 s (both of those: 36 k-points) on 16 vCPUs (AMD EPYC), summing to 4.0 min.", "r²SCAN+rVV10 relaxation in a fixed cell, 7 runs (62 atoms): from 31 s (9 k-points, cell with vacuum, 8 steps) to 48 s (36 k-points, 10 steps) on 16 vCPUs (AMD EPYC), summing to 4.8 min.", "r²SCAN+rVV10 single point with band energies, 2 runs (62 atoms, 9 k-points, cell with vacuum): 28 s (bands at 10 k-points) and 39 s (bands at 29 k-points) on 16 vCPUs (AMD EPYC).", "HSE06 single point with band energies (62 atoms, 4 k-points, bands at 1 k-point, cell with vacuum): 40 s on 32 vCPUs (AMD EPYC).", "HSE06 single point with band energies (62 atoms, 12 k-points, bands at 1 k-point): 42 s on 16 vCPUs (Intel Xeon).", "Together these used 3.2 vCPU-hours."]}}